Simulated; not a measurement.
{"material": "amorphous SiO₂/largely crystalline HfO₂ with an oxide layer of 50% Ga and 50% Sn, at 3.6×10¹⁴ cations/cm²", "family": "thinner and thicker dipole layers between amorphous silica and largely crystalline hafnia", "design": {"dopant": "Sn", "codopant": "Ga", "share": 50, "cations": 4}, "added_cations_1e14_per_cm2": {"Ga": 1.81, "Sn": 1.81}, "method": "Learned potentials made this structure. NEP89 quenched the two films, and PET-MAD relaxed them, and then, with every mass set to 25 u, melted the middle of the stack at 5000 K, held it at 3200 K for 4.5 ps, cooled it to 1400 K in 9 ps and then to 100 K, and relaxed it. r²SCAN at 500 eV (PAW, Γ point, dipole correction) then relaxed it for up to 12 steps, towards 0.12 eV/Å. Atoms tagged 0 stayed where the potentials put them, and those tagged 2 moved as one body. The undoped stacks' and crystalline oxides' values were calculated beforehand in the DFT code, with the same PAW files. A threshold shift is the vacuum step of a blank, which is the same stack with a layer of HfO₂, less this stack's. The blank's layer has as many cations as this one. What HSE06 adds to the blank is taken from a blank with eight. No cell was tested for whether bonds still join the silica to the hafnia.", "check_against_measurements": "At this dose the method failed its check. With La, Al and Y, mean shifts from the blank were 0.165 V off, where predicting no shift gives 0.166, though the three came out in the measured order. From the stack with no layer, which wasn't the check's zero, they were 0.05 V off. The measured values were interpolated or scaled from other doses, and the other elements and quantities are unchecked at this one. No measured shift was compared for Ga. No measured shift was compared for Sn.", "limits": "There is no silicon channel, gate metal or fixed charge, and the layer was put at the interface by hand. The potentials have no explicit long-range electrostatics. PET-MAD's energies favour large dipoles more than r²SCAN's do, so it probably exaggerates differences between layers. The slab's free faces can set its gap. The melt's height is fixed by an assumed volume for each oxide, which the added thickness mostly repeats.", "note": "This is one small glass. Its step scatters from glass to glass by 0.6 to 1.2 V, depending on the layer, so only the mean of many is a prediction. A state's shares are as the DFT code divides it among the atoms, and another division would give other shares.", "zero_of_the_shifts": "The blank only adds HfO₂ to HfO₂, which should shift nothing, yet its vacuum step lies 0.21 ± 0.05 V from that of the stack with no layer, for an unknown cause. So the zero of these shifts is unsure by about that much, and those from the blank were mostly more negative than the measured ones.", "threshold_shift_of_all_cells_V": {"mean": 0.028, "standard_error": 0.079, "cells": 119, "mean_from_the_stack_with_no_layer": 0.277}, "r2SCAN": {"vacuum_step_hafnia_less_silica_eV": 0.819, "slab_gap_eV": 1.4, "highest_filled_state_shares": {"O": 0.94, "Si": 0.0, "Hf": 0.06, "Sn": 0.0, "Ga": 0.0}, "lowest_empty_state_shares": {"O": 0.54, "Si": 0.2, "Hf": 0.0, "Sn": 0.25, "Ga": 0.0}, "threshold_shift_V": -1.991, "largest_force_left_eV_per_angstrom": 0.105, "dopants": {"Ga": {"effective_coordination_number": 3.95, "oxygen_bond_angstrom": 1.853, "share_of_its_oxygens_on_Si": 0.5, "share_of_its_oxygens_on_Hf": 0.5}, "Sn": {"effective_coordination_number": 4.42, "oxygen_bond_angstrom": 2.016, "share_of_its_oxygens_on_Si": 0.6, "share_of_its_oxygens_on_Hf": 0.3}}, "Si_O_Si_bridges": 41, "oxygens_on_one_Si": 13, "O_O_bonds": 0}, "structure_from_the_learned_potentials": {"cell_angstrom": [10.5, 10.5, 28.0], "elements": "O Si O Si O O O Si O O Si Si O O Si Si O Si O Si O O O O O O Si O O Si Si O Si O O O O O O O O O Si O Si Si Si Si O O O O O O O O Si Si O O O O Si Si O O Si O O O O Si O O Hf O Hf O O O O O O O Hf Hf O Hf O O O O O O O O O O O Hf O Hf O O O Hf Hf O Hf O Hf O O O O Hf O O O O O Hf Hf Hf O Hf O Hf O O O O O Hf Hf O Hf Hf Hf O Hf O Hf O O Sn Ga O Sn O Ga O O O O", "tags": "10011010111001110001011000111001110010000001100101111000100010110011111012112111111111122212211122222221211122212221212122211111222121122221112211111111111", "positions_angstrom": [[2.499, 2.793, 12.567], [8.084, 5.656, 6.648], [2.458, 1.23, 7.845], [1.244, 2.765, 13.621], [4.296, 6.405, 9.997], [4.621, 7.228, 5.554], [2.455, 2.687, 9.923], [8.967, 0.831, 7.233], [6.058, 5.961, 12.02], [7.448, 0.228, 10.476], [2.792, 3.588, 11.215], [7.81, 8.662, 6.85], [7.625, 8.585, 8.483], [8.262, 6.554, 10.607], [4.581, 5.731, 11.445], [6.721, 9.38, 9.623], [8.011, 5.58, 8.277], [2.859, 3.557, 5.816], [8.404, 7.239, 6.322], [7.666, 6.234, 12.098], [5.014, 1.647, 7.291], [0.609, 6.057, 13.068], [10.401, 3.054, 12.7], [6.356, 9.006, 6.218], [0.539, 3.223, 8.013], [4.599, 8.04, 8.017], [6.902, 1.756, 10.975], [9.587, 4.357, 10.302], [8.059, 8.441, 15.41], [5.016, 5.669, 5.968], [3.93, 6.607, 8.443], [7.083, 2.73, 14.351], [1.249, 7.339, 9.323], [4.317, 4.134, 11.246], [9.648, 1.973, 6.284], [4.716, 5.544, 7.545], [1.554, 1.333, 14.343], [10.43, 6.488, 9.001], [6.643, 5.344, 5.884], [5.637, 10.237, 8.807], [2.336, 6.854, 8.201], [2.965, 3.714, 7.427], [6.07, 1.26, 8.438], [8.259, 2.483, 11.36], [6.934, 7.313, 15.476], [10.417, 3.417, 6.494], [4.815, 8.59, 6.488], [1.806, 6.185, 12.019], [9.85, 0.458, 8.527], [9.625, 9.519, 10.981], [5.005, 5.124, 18.898], [1.79, 4.847, 11.074], [1.608, 7.355, 10.892], [3.967, 4.629, 5.221], [7.546, 1.38, 7.791], [0.984, 8.976, 9.092], [6.365, 1.422, 13.763], [3.644, 0.997, 6.702], [3.87, 9.921, 6.272], [9.304, 4.615, 6.264], [5.89, 1.672, 12.196], [1.226, 3.705, 5.512], [9.084, 5.702, 9.522], [9.23, 3.717, 11.777], [8.76, 9.914, 6.445], [3.258, 1.998, 5.456], [10.231, 9.819, 9.576], [6.441, 8.568, 10.955], [6.069, 2.272, 9.689], [8.395, 4.854, 12.574], [1.423, 3.86, 14.81], [2.073, 2.758, 8.379], [10.322, 10.124, 17.035], [3.236, 9.068, 20.958], [10.239, 6.241, 18.582], [8.489, 7.663, 19.04], [1.484, 7.954, 21.243], [1.568, 10.382, 18.8], [3.136, 2.276, 16.899], [4.834, 4.487, 15.16], [7.459, 0.18, 13.566], [7.332, 5.925, 14.765], [1.438, 5.101, 18.842], [4.982, 7.7, 19.143], [3.175, 1.093, 18.733], [3.236, 6.2, 18.738], [6.072, 2.028, 17.002], [10.234, 0.041, 22.346], [8.483, 4.138, 22.772], [4.982, 4.138, 22.779], [8.677, 5.103, 18.786], [8.486, 1.332, 22.721], [1.486, 9.392, 22.77], [4.802, 10.392, 18.763], [3.38, 7.515, 17.17], [10.321, 7.68, 17.153], [10.233, 9.068, 20.957], [8.483, 9.39, 22.772], [4.984, 6.581, 22.722], [3.235, 5.288, 22.348], [10.231, 1.291, 20.761], [3.236, 0.037, 22.349], [1.481, 6.582, 22.715], [8.413, 2.31, 19.121], [1.48, 1.334, 22.718], [10.133, 1.18, 18.572], [1.432, 8.904, 17.443], [0.169, 5.24, 16.581], [6.734, 0.039, 22.348], [3.236, 3.818, 20.957], [8.482, 2.703, 21.246], [6.716, 9.883, 17.212], [6.73, 3.819, 20.958], [3.236, 1.291, 20.766], [4.984, 9.389, 22.775], [1.352, 3.705, 17.27], [6.729, 6.542, 20.766], [3.214, 4.899, 17.052], [6.732, 9.07, 20.956], [1.565, 2.478, 19.084], [10.234, 6.54, 20.762], [8.483, 7.954, 21.246], [6.732, 5.287, 22.35], [3.237, 1.02, 15.346], [5.314, 7.695, 15.196], [8.624, 8.945, 17.347], [4.818, 2.472, 19.15], [5.05, 8.832, 17.514], [1.487, 4.14, 22.772], [3.235, 6.541, 20.764], [4.987, 1.332, 22.724], [8.07, 7.566, 12.927], [8.485, 6.579, 22.716], [4.957, 3.629, 17.442], [6.94, 5.966, 18.7], [10.235, 3.816, 20.957], [4.984, 7.951, 21.247], [1.486, 2.702, 21.244], [10.235, 5.288, 22.345], [8.522, 10.412, 18.757], [6.765, 1.052, 18.57], [4.97, 0.979, 14.473], [4.983, 2.701, 21.249], [6.732, 1.293, 20.764], [2.146, 6.901, 14.973], [3.878, 6.229, 15.48], [0.796, 5.672, 14.89], [6.689, 4.572, 17.083], [7.863, 9.352, 12.217], [3.161, 10.0, 16.587], [6.716, 4.283, 15.212], [10.454, 2.389, 17.059], [6.714, 7.263, 17.149], [3.412, 6.282, 12.487], [1.569, 7.689, 19.083]]}, "structure_after_r2SCAN": {"cell_angstrom": [10.5, 10.5, 28.0], "elements": "O Si O Si O O O Si O O Si Si O O Si Si O Si O Si O O O O O O Si O O Si Si O Si O O O O O O O O O Si O Si Si Si Si O O O O O O O O Si Si O O O O Si Si O O Si O O O O Si O O Hf O Hf O O O O O O O Hf Hf O Hf O O O O O O O O O O O Hf O Hf O O O Hf Hf O Hf O Hf O O O O Hf O O O O O Hf Hf Hf O Hf O Hf O O O O O Hf Hf O Hf Hf Hf O Hf O Hf O O Sn Ga O Sn O Ga O O O O", "tags": "10011010111001110001011000111001110010000001100101111000100010110011111012112111111111122212211122222221211122212221212122211111222121122221112211111111111", "positions_angstrom": [[2.579, 2.806, 12.534], [8.084, 5.656, 6.648], [2.458, 1.23, 7.845], [1.289, 2.687, 13.54], [4.334, 6.418, 9.984], [4.621, 7.228, 5.554], [2.486, 2.662, 9.906], [8.967, 0.831, 7.233], [6.097, 5.951, 12.019], [7.483, 0.212, 10.416], [2.858, 3.586, 11.176], [7.81, 8.662, 6.85], [7.625, 8.585, 8.483], [8.254, 6.49, 10.612], [4.63, 5.72, 11.426], [6.729, 9.387, 9.631], [8.011, 5.58, 8.277], [2.859, 3.557, 5.816], [8.404, 7.239, 6.322], [7.715, 6.163, 12.136], [5.014, 1.647, 7.291], [0.605, 5.953, 12.982], [10.476, 2.963, 12.574], [6.356, 9.006, 6.218], [0.539, 3.223, 8.013], [4.599, 8.04, 8.017], [6.938, 1.722, 10.941], [9.617, 4.32, 10.242], [7.964, 8.394, 15.289], [5.016, 5.669, 5.968], [3.93, 6.607, 8.443], [7.094, 2.689, 14.261], [1.248, 7.34, 9.328], [4.383, 4.127, 11.174], [9.648, 1.973, 6.284], [4.716, 5.544, 7.545], [1.589, 1.231, 14.199], [10.43, 6.488, 9.001], [6.643, 5.344, 5.884], [5.637, 10.237, 8.807], [2.336, 6.854, 8.201], [2.965, 3.714, 7.427], [6.07, 1.26, 8.438], [8.307, 2.433, 11.294], [6.859, 7.246, 15.36], [10.417, 3.417, 6.494], [4.815, 8.59, 6.488], [1.835, 6.148, 11.987], [9.85, 0.458, 8.527], [9.657, 9.537, 10.999], [4.958, 5.024, 18.785], [1.861, 4.842, 10.99], [1.625, 7.35, 10.888], [3.967, 4.629, 5.221], [7.546, 1.38, 7.791], [0.984, 8.976, 9.092], [6.385, 1.369, 13.713], [3.644, 0.997, 6.702], [3.87, 9.921, 6.272], [9.304, 4.615, 6.264], [5.912, 1.613, 12.143], [1.226, 3.705, 5.512], [9.091, 5.684, 9.522], [9.283, 3.654, 11.714], [8.76, 9.914, 6.445], [3.258, 1.998, 5.456], [10.25, 9.837, 9.592], [6.462, 8.572, 10.966], [6.09, 2.276, 9.675], [8.45, 4.766, 12.538], [1.413, 3.772, 14.735], [2.073, 2.758, 8.379], [10.259, 10.03, 16.928], [3.177, 8.956, 20.847], [10.186, 6.137, 18.475], [8.414, 7.552, 18.913], [1.424, 7.842, 21.133], [1.53, 10.28, 18.668], [3.104, 2.166, 16.779], [4.814, 4.422, 15.027], [7.526, 0.171, 13.5], [7.29, 5.876, 14.608], [1.386, 4.996, 18.73], [4.925, 7.597, 19.028], [3.114, 1.009, 18.649], [3.183, 6.09, 18.639], [6.037, 1.935, 16.887], [10.175, -0.072, 22.236], [8.424, 4.026, 22.662], [4.922, 4.026, 22.669], [8.625, 5.002, 18.686], [8.426, 1.22, 22.611], [1.427, 9.28, 22.659], [4.715, 10.291, 18.64], [3.355, 7.388, 17.046], [10.26, 7.579, 17.024], [10.174, 8.956, 20.846], [8.423, 9.278, 22.662], [4.924, 6.469, 22.612], [3.176, 5.176, 22.238], [10.172, 1.179, 20.651], [3.177, -0.075, 22.238], [1.422, 6.47, 22.604], [8.355, 2.197, 18.987], [1.42, 1.222, 22.608], [10.07, 1.086, 18.455], [1.363, 8.813, 17.323], [0.125, 5.139, 16.479], [6.675, -0.074, 22.238], [3.177, 3.706, 20.847], [8.423, 2.59, 21.136], [6.655, 9.78, 17.132], [6.671, 3.707, 20.848], [3.176, 1.179, 20.656], [4.925, 9.277, 22.665], [1.312, 3.587, 17.168], [6.669, 6.43, 20.656], [3.175, 4.793, 16.93], [6.672, 8.958, 20.846], [1.507, 2.376, 18.964], [10.174, 6.428, 20.651], [8.423, 7.841, 21.135], [6.673, 5.175, 22.24], [3.251, 0.914, 15.246], [5.253, 7.599, 15.043], [8.564, 8.851, 17.245], [4.77, 2.37, 19.033], [4.984, 8.74, 17.414], [1.427, 4.028, 22.661], [3.176, 6.429, 20.654], [4.928, 1.22, 22.614], [8.226, 7.51, 12.882], [8.426, 6.467, 22.606], [4.926, 3.531, 17.342], [6.897, 5.879, 18.603], [10.176, 3.704, 20.846], [4.924, 7.839, 21.137], [1.426, 2.59, 21.134], [10.176, 5.176, 22.235], [8.471, 10.292, 18.659], [6.718, 0.949, 18.467], [5.004, 0.872, 14.398], [4.924, 2.589, 21.138], [6.673, 1.181, 20.654], [2.124, 6.81, 14.844], [3.842, 6.136, 15.398], [0.771, 5.587, 14.821], [6.649, 4.499, 16.963], [7.914, 9.284, 12.23], [3.104, 9.867, 16.416], [6.697, 4.229, 15.121], [10.41, 2.285, 16.928], [6.643, 7.158, 17.016], [3.44, 6.24, 12.452], [1.516, 7.585, 18.951]]}, "run_times": ["melt and quench of 2 cells with the learned potential PET-MAD, 64 runs (155 atoms): 1,915 to 4,981 s each on 4 vCPUs (AMD EPYC, Intel Xeon).", "r²SCAN relaxation, 128 runs (155 atoms): 108 to 999 s each on 16 vCPUs (AMD EPYC, Intel Xeon).", "HSE06 single point, 4 runs (155 atoms): 549 to 798 s each on 16 vCPUs (AMD EPYC, Intel Xeon)."]}